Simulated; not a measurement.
{"formula": "SmPt2Si2", "space_group": "P4/nmm", "property": "orbital make-up of the electronic states", "method": {"name": "r²SCAN, with Löwdin's projections of the states", "program": "our DFT code", "known_error": "In our tests on 61 crystals, our DFT code and VASP agreed within 0.05 eV on a centre and 1 point on a share nine times in ten, but another choice of orbitals often changes a share by 10 to 60% of itself, and typically moves a centre by 0.1 eV, or by 0.3 for an early metal's d and 0.7 for a metal's p."}, "notes": ["Our DFT code projects the states on free atoms' orbitals, made orthogonal by Löwdin's method, and our own script averages over energy, so counts and shares are approximate.", "A shell's centre is the mean energy of the middle 80% of its filled states, over all its element's atoms, and its marks are the means around their 10% and 90% points. Its count includes its share of the bonds, so a formally empty shell has one too.", "Energies are from the Fermi level, and states are counted down to −12 eV, or −17 for Sm 5d and Si 3p. A shell may have gaps between its marks, so its centre is a mean and needn't be a level. Weight in a distant band can pull a mark far out, and the centre too.", "Densities of states are of both spins, and are converged to about 5%, except beside narrow peaks and in dips. Those at the Fermi level are averaged over about 0.1 eV, so beside a steep edge they take in its tail.", "The rest of the states lies in shells that aren't named, such as most elements' outer s, or in no orbital, as between the atoms. Most metals' empty p shells aren't projected on, so their neighbours' counts and shares take in part of that weight.", "The d shell of Sm is wide enough to take in part of the neighbours' states, so its weight in the filled states and at the Fermi level can be too high.", "These states are calculated without spin–orbit coupling, which would split Pt 5d.", "The remaining notes are on the crystal's structure and ground state.", "Sm is calculated as trivalent, with its 4f electrons held in the core, so their moment and levels are left out. Its PAW file is pslibrary's, regenerated with an added f projector that was set by agreement with VASP.", "The ground state's values with spin–orbit coupling are our DFT code's without it, plus the changes that VASP finds in r²SCAN, since our DFT code can't add it with our PAW files that hold 4f electrons in the core."], "values": {"filled_shells": {"Sm 5d": {"electrons_per_atom": 2.3, "centre_eV": -2.91, "lower_mark_eV": -8.2, "upper_mark_eV": -0.4}, "Pt 5d": {"electrons_per_atom": 8.9, "centre_eV": -4.49, "lower_mark_eV": -6.6, "upper_mark_eV": -2.2}, "Si 3p": {"electrons_per_atom": 2.8, "centre_eV": -4.23, "lower_mark_eV": -7.4, "upper_mark_eV": -0.8}}, "states_at_the_fermi_level_per_eV_per_atom": 0.45, "mean_states_per_eV_per_atom_in_ranges_from_the_fermi_level": {"−1.5 to 0 eV": 0.47, "−0.3 to 0 eV": 0.44, "0 to 0.3 eV": 0.42, "0 to 1.5 eV": 0.31}, "shares_at_the_fermi_level_percent": {"Sm 5d": 31, "Si 3p": 29, "Pt 5d": 29, "the rest": 12}, "states_at_the_fermi_level_per_eV_per_atom_of_its_element": {"Sm 5d": 0.68, "Pt 5d": 0.32, "Si 3p": 0.33}}, "structure": {"origin_choice": 2, "cell": {"a": 4.224, "c": 9.8}, "sites": [["Sm", "2c", 0.25, 0.25, 0.255], ["Pt", "2a", 0.75, 0.25, 0], ["Pt", "2c", 0.25, 0.25, 0.6219], ["Si", "2b", 0.75, 0.25, 0.5], ["Si", "2c", 0.25, 0.25, 0.868]], "relaxed_in": "r²SCAN", "starting_structure": "a calculated one from the Materials Project"}, "ground_state": {"method": "r²SCAN", "program": "our DFT code", "energy_above_hull_meV_per_atom": 0, "magnetic_order_without_4f_moments": "none"}, "notes_on_the_results": {"notes": ["Within 1.5 eV of the Fermi level the density of states, per eV and atom and averaged over about 0.1 eV, is highest (0.54) at −0.40 eV. Within 1.5 eV of the Fermi level it is lowest (0.19) at the upper end of that range."]}, "run_times": {"this_property": ["Our DFT code, r²SCAN single point with density of states (10 atoms, 324 k-points, 1,792-point k-mesh for the density of states): 16 s on 16 vCPUs (AMD EPYC)."]}}